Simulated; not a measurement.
{"formula": "La2MgPt3Sn4", "space_group": "P-4m2", "property": "Mössbauer parameters", "of": {"nucleus": "119Sn"}, "method": {"name": "r²SCAN", "program": "dft", "known_error": "In our tests its isomer shifts missed 27 measured ones by 0.12 mm/s on average, and its splittings were typically a quarter off, and too large for tin(II)."}, "notes": ["The parameters are for atoms at rest. Velocities are for the γ ray of 23.87 keV. The splitting has the sign of eQVzz, for the excited level's tabulated quadrupole moment Q of −132 mb (Stone, IAEA, INDC(NDS)-0833, 2021). A site's number counts its element's sites in the structure's order.", "The isomer shift is against CaSnO₃ or SnO₂, from the density at the nucleus by a straight line that is fitted to the measured shifts of 27 sites. How well it ranks similar crystals hasn't been tested.", "Spin–orbit coupling is left out, which can move the gradients at and beside Pt and Sn. In our tests it moved some heavy elements' by next to nothing, and Bi's in Bi₂Se₃ by over half."], "structure": {"cell": {"a": 4.52, "c": 11.371}, "sites": [["La", "2g", 0, 0.5, 0.2542], ["Mg", "1a", 0, 0, 0], ["Pt", "1b", 0.5, 0.5, 0], ["Pt", "2g", 0, 0.5, 0.627], ["Sn", "1c", 0.5, 0.5, 0.5], ["Sn", "1d", 0, 0, 0.5], ["Sn", "2g", 0, 0.5, 0.8584]], "relaxed_in": "r²SCAN", "starting_structure": "a calculated one from the Alexandria database"}, "values": {"sites": {"Sn1": {"isomer_shift_mm_per_s": 1.59, "quadrupole_splitting_mm_per_s": 0.8, "Vzz_1e21_V_per_m2": -9.66, "asymmetry": 0, "Vzz_axis": "along c"}, "Sn2": {"isomer_shift_mm_per_s": 1.57, "quadrupole_splitting_mm_per_s": 0.88, "Vzz_1e21_V_per_m2": -10.7, "asymmetry": 0, "Vzz_axis": "along c"}, "Sn3": {"isomer_shift_mm_per_s": 1.7, "quadrupole_splitting_mm_per_s": 0.38, "Vzz_1e21_V_per_m2": -4.44, "asymmetry": 0.38, "Vzz_axis": "at right angles to c"}}, "mean_isomer_shift_mm_per_s": 1.64}, "ground_state": {"method": "r²SCAN", "program": "dft", "energy_above_hull_meV_per_atom": 34, "magnetic_order": "none"}, "notes_on_the_results": {"notes": ["By Löwdin's projections, Sn1's valence shell holds 1.36 s and 2.79 p electrons, of which the p orbital along the axis of Vzz holds 1.05 electrons, and the two across it 0.87 each on average; Sn2's valence shell holds 1.35 s and 2.79 p electrons, of which the p orbital along the axis of Vzz holds 1.05 electrons, and the two across it 0.87 each on average; Sn3's valence shell holds 1.46 s and 3.30 p electrons, of which the p orbital along the axis of Vzz holds 1.18 electrons, and the two across it 1.06 each on average. These counts move charge from anions to cations, so they compare only between sites with like neighbours, and to about 0.03 electron. In our tests an imbalance of under 0.2 electron followed the gradient poorly. In a few test crystals an s electron was worth about +3.6 mm/s of shift, and a p electron −0.4."]}, "run_times": {"this_property": ["r²SCAN single point with electric field gradients (10 atoms, 1,620 k-points): 28 s on 16 vCPUs (AMD EPYC).", "r²SCAN single point with electric field gradients (10 atoms, 784 k-points): 43 s on 4 vCPUs (AMD EPYC).", "r²SCAN single point (10 atoms, 384 k-points): 29 s on 4 vCPUs (AMD EPYC).", "Together these used 12 vCPU-minutes."]}}